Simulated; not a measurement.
{"formula": "BaGa2Si2O8", "space_group": "C2/c", "property": "point defect", "of": {"defect": "interstitial H"}, "method": {"name": "r²SCAN supercell at one k-point, searched from several starting structures in PBEsol, relaxed in VASP, given its energies by single points in our DFT code, corrected for its size, and set against HSE06's band edges", "program": "VASP 6.6.1 for the supercells' structures, with our DFT code for their energies, our DFT code for the band edges and the permittivity, and pydefect 0.10.1 for the correction", "known_error": "This sort of defect wasn't checked systematically, but donors' levels deeper than 0.1 eV were 0.4 eV from measured ones on average, and anion vacancies' 0.6 eV; formation energies were 0.5 eV off for Schottky and Frenkel pairs, nearly all in halides, and a like calculation of neutral oxygen vacancies was 0.8 eV off. All those tests but the oxygen vacancies' had VASP's energies for the supercells, and not our DFT code's. The cells weren't relaxed again in our DFT code, which would usually change the energies only slightly. A capture's relaxation and emission peak are more sensitive to that."}, "notes": ["Charges from +1 to −1 were calculated, in a supercell of 104 atoms whose images lie 12.0 Å apart. There, at one mean-value k-point, away from Γ, VASP relaxed eleven defect structures with PBEsol, and then, with r²SCAN, the best at each charge that the defect held. A relaxation stops, often at its first step in the second functional, once it is predicted to gain under 4 meV more in the first or 8 meV in the second, and that gain is counted. One that runs out of steps may have up to 50 meV left. The size correction (after Kumagai and Oba) uses a static permittivity of 6.3 to 9.7 by axis.", "The remaining notes are on the crystal's structure and ground state.", "A real form can lie above another if it is made at high pressure or temperature. DFT can also misrank two forms, as r²SCAN puts rutile above anatase, and hcp Co above bcc.", "The gap in r²SCAN is typically 20 to 30% too narrow, by our tests."], "caution": "Some of these results are doubtful; see the notes after them.", "values": {"host_band_gap_eV": 6.0, "stable_charges": [1, 0, -1], "transition_levels": [{"charges": "+1/0", "above_valence_band_eV": 4.36, "below_conduction_band_eV": 1.63, "kind": "electron localised at the defect"}, {"charges": "0/-1", "above_valence_band_eV": 4.39, "below_conduction_band_eV": 1.6}], "formation_energy_with_fermi_level_at_valence_band_top_eV": {"+1": -2.17, "0": 2.19, "-1": 6.59}, "formation_energy_with_fermi_level_in_mid_gap_eV": 0.83, "growth_for_these_energies": {"favours_the_defect": "most", "chemical_potentials_from_elements_at_0_K_eV": {"H": -0.71}, "in_equilibrium_with": ["H₂ gas at 1000 K and 1 bar"]}, "unpaired_electrons": {"+1": 0, "0": 1, "-1": 0}, "capture_of_a_carrier": {"charge_before": 0, "captures": "hole", "zero_phonon_line_eV": 4.36, "relaxation_energy_eV": 2.24, "mean_phonon_energy_meV": 62, "huang_rhys_factor": null, "classical_barrier_to_nonradiative_capture_eV": 0.51, "emission_peak_if_radiative_eV": 2.13, "emission_width_at_300_K_eV": 0.96}}, "structure": {"cell": {"a": 13.497, "b": 13.243, "c": 8.75, "beta": 100.86}, "sites": [["Ba", "8f", 0.1861, 0.2499, 0.2157], ["Ga", "8f", 0.0762, 0.1239, 0.534], ["Ga", "8f", 0.1301, 0.434, 0.886], ["Si", "8f", 0.0766, 0.3621, 0.5204], ["Si", "8f", 0.1444, 0.0706, 0.9046], ["O", "8f", 0.0447, 0.3676, 0.9917], ["O", "8f", 0.0604, 0.1172, 0.9967], ["O", "8f", 0.1072, 0.2496, 0.4689], ["O", "8f", 0.1159, 0.4308, 0.3894], ["O", "8f", 0.1353, 0.051, 0.3984], ["O", "8f", 0.1376, 0.3838, 0.6951], ["O", "8f", 0.1425, 0.1187, 0.7341], ["O", "8f", 0.2499, 0.1159, 0.0043]], "relaxed_in": "r²SCAN", "starting_structure": "a measured one from the Crystallography Open Database"}, "ground_state": {"method": "r²SCAN", "program": "our DFT code", "energy_above_hull_meV_per_atom": 10, "magnetic_order": "none"}, "notes_on_the_results": {"notes": ["Aligned by the mean electrostatic potential, HSE06's valence-band top lies 0.84 eV below r²SCAN's, and its conduction-band bottom 0.37 eV above r²SCAN's, whose gap is 4.80 eV with the supercell's settings. Unless it is said below, a deep level stays put while those edges move, so its depth changes by that edge's shift.", "The formation energies and levels are from single points in our DFT code with r²SCAN, at the same k-point, on the structures that VASP relaxed: the perfect cell's and the defect's at charges of +1, 0 and −1, and also as the trapped electron distorts it. The elements' energies are our DFT code's too, as the chemical potentials are. The structures, the spins, the orbitals that decide which states count and the relaxation that follows a capture are VASP's. So are r²SCAN's own gap and band edges above, and the energy by which the perfect crystal traps a carrier, which therefore compares only roughly with the energies here.", "At the level (+1/0) the electron is localised on a single Ga (one with 5 O neighbours). Its energy is taken from the orbital that it fills, in the distorted cell with that orbital empty, since r²SCAN would spread it out, and moves with the conduction-band bottom from r²SCAN to HSE06.", "At a charge of +1, it has 1 O at 1.07 Å, and one O atom has moved 0.8 Å off its site. At a charge of −1, it has 1 Ga at 1.62 Å, and one O atom has moved 1.0 Å away from it. At a charge of 0 the defect has the localised electron. 52% of its orbital is on one Ga, with 28% in all on three O nearby. The Ga's 5 bonds to O, of 1.81 to 2.26 Å, lengthen by between 0.04 and 0.80 Å. The Ga moves 0.25 Å relative to those neighbours.", "At a charge of 0 the defect can capture a hole from the valence-band top, which frees 4.36 eV. The atoms then move, by 7.5 amu^½ Å in mass-weighted distance, and give 2.24 eV to phonons, so the emission peaks at 2.13 eV. Of that relaxation, 0.39 eV is the correction for the cell's size, mostly for the ions' polarisation beyond it. The motion and its forces are only those within the cell. By the forces that set off that motion, the phonons' mean energy is 62 meV, and so the Huang–Rhys factor is 36. That makes the band 0.87 eV wide at half its height in the cold, and 0.96 eV at 300 K. The two states' parabolas cross 0.51 eV up, which is the classical barrier to capture without light. Any error in HSE06's gap passes into these energies. Stiff modes rule the phonons' mean energy, and far softer ones the atoms' motion, so that Huang–Rhys factor can't be trusted. The hole is taken from its band's edge, though by this method it first traps itself in this crystal, by 1.00 eV, which would lower the zero-phonon line by as much. In our tests in GaN, this method's emission peaks were 0.15 to 0.9 eV too low.", "By this method an electron also traps itself in the perfect crystal, by 0.42 eV, so no more than the rest of its depth binds it to the defect.", "H₂ is taken as no richer than at 1000 K and 1 bar, and all else is at 0 K. Steam and hydrogen's other gaseous compounds are counted only as solids at 0 K, so in a crystal that hydrogen reduces easily the true formation energy is higher. With the Fermi level less than 2.17 eV above the valence-band top its energy is below zero, so it would form until it had pushed the Fermi level back.", "The charge 0 is stable by only 0.02 eV, which is within this method's error, so it may not be stable at all. Only its likeliest places were calculated, so a lower one may have been missed. Only the nearest neighbours are listed, so longer bonds may be left out. HSE06 often makes so wide a gap too narrow, by a few tenths of an eV or, in the widest, by over 2 eV, so levels may lie further from one edge or both than is given, and one just inside the true gap may be missed. The edges' error also passes into the formation energies of charged states, and of those with a shallow or localised carrier.", "The remaining notes are on the crystal's structure and ground state.", "The crystal lies 10 meV per atom above another structure of this formula, one built by analogy with a form of BaAl₂Si₂O₈, in space group P2_1/c."]}, "run_times": {"this_property": ["Our DFT code, r²SCAN single point (52 atoms, 18 k-points): 15 s on 16 vCPUs (AMD EPYC).", "Our DFT code, r²SCAN single point, 5 runs (1 k-point): from 73 s (105 atoms, charged cell) to 4.7 min (105 atoms, spin-polarised) on 4 vCPUs (Intel Xeon), summing to 14 min.", "Our DFT code, HSE06 single point (52 atoms, 8 k-points): 4.4 min on 32 vCPUs (AMD EPYC).", "Our DFT code, r²SCAN single point with band energies (52 atoms, 30 k-points, bands at 4 k-points): 23 s on 16 vCPUs (AMD EPYC).", "Our DFT code, r²SCAN single point with band energies (52 atoms, 30 k-points, bands at 12 k-points): 86 s on 4 vCPUs (Intel Xeon).", "Our DFT code, r²SCAN DFPT Γ-point phonons, permittivity and Born charges with their ground state (52 atoms, 18 k-points, further k-points of its own for the field's response): 5.2 min on 16 vCPUs (Intel Xeon).", "pydefect, finite-size charge corrections, 19 runs: 2 to 4 s each on 4 vCPUs, summing to 48 s.", "Its runs, timed or not, include those on the perfect crystal, and any on an element, but not those behind its hull of competing phases."]}}